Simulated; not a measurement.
{"film": "amorphous In–Zn oxide (In:Zn = 5:1)", "defect": "an oxygen vacancy", "method": "Plane-wave PAW DFT in VASP 6.6.1, with the potentials In_d, Ga_d_GW, Zn, O and H, at 450 eV, in a periodic amorphous cell of about 72 metal atoms, made self-consistent at the one k-point (¼, ¼, ¼). Each run begins with a rough one in PBEsol, which in a charged cell gives a BRMIX warning, as it starts from neutral atoms. Every run is a single point at a structure that r²SCAN relaxed in our DFT code, in a cell that a learned potential had quenched. A defect's structure is a minimum from a search about one site. It needn't be the lowest there, nor its charge the stable one. The cell has one defect for about 100 O, and a uniform background cancels any charge. Its O are matched to the perfect film's by the least movement, which also names any vacant site, and a distance from the defect is from the nearest of that site and its H. The O K edge is the absorption of X-rays by one O's 1s electron, in the dipole approximation, as the mean of three polarisations. The cell is made self-consistent, without spin, with a whole 1s electron or half of one taken from that O and from the cell, in the meta-GGA r²SCAN or LAK. With that density held, the empty levels are found at four special k-points. A line's energy is its level, plus the cost in total energy of the whole hole in the same functional, plus one constant for each method, which puts crystalline ZnO's highest peak at 537.6 eV, the median of seven published spectra, which span 1.1 eV. Lines are Gaussians, 1 eV wide at half height, and there are no vibrations or excitations of a second electron. Everything is for 528 to 548 eV. The edge is where the cross-section first reaches 0.25 Mb, the mean energy is weighted by it, and a peak is a maximum that stands out by 3% of the highest. An initial-state shift is the depth of r²SCAN's 1s level with no hole, less the mean in the perfect cell. For that, the levels of the half of the atoms that lie furthest from the defect are aligned with the perfect cell's. The O is the hydroxyl's, or at a vacancy the one within 4 Å whose level the vacancy changes most, up or down. It's compared with the O at the same site of the perfect film. A film's spectrum would be the mean over all its O. The initial-state shifts aren't corrected for the charged defect's periodic images or background. In, Ga and Zn count as bonded to O within 2.65, 2.35 and 2.5 Å, and to H within 2.45, 2.2 and 2.25, and H to O within 1.3.", "film's_making": "The film is modelled by 7 cubic, periodic and stoichiometric cells of 174 atoms, with no surface and no hydrogen of their own. A learned potential cooled each from a melt, at 30 K/ps from 1,900 to 700 K, at no pressure. Most compositions were cooled more slowly, but those like this one then tend to crystallise. 1 more of this film's cells was dropped for beginning to crystallise. r²SCAN relaxed the cells to zero pressure, though a cube keeps a shear stress of about 1 GPa, and aged them: it put a vacancy (neutral, and +2) or a proton at each O, or a hydride beside each metal atom, relaxed, undid that and relaxed again, and kept any form that was over 0.04 eV lower with no O–O or metal–metal bond. A wider search can still find lower ones. A sputtered or ALD film isn't made so, and its structure may differ.", "known_errors": "At three sites in r²SCAN with a whole hole, a 3×3×3 mesh in place of the four k-points changed the cross-section by 1% on average, and moved the edge and peaks by at most 0.1 eV, though a faint peak can come or go. No larger cell was tried, and no second code has repeated a spectrum.", "lab_check": "Six measured peaks of crystalline β-Ga₂O₃, In₂O₃ and Mg(OH)₂ were compared with our nearest ones. On the scale that we had fixed beforehand, from the highest peaks of ZnO and MgO, r²SCAN's with a whole hole were 1.0 eV off on average, or 30% of the peaks' spacing, which misses our bar of 15%. That matched different peaks of MgO, so after seeing the spectra we set the scale here on ZnO alone. On it the miss is 0.5 eV (15%) with a whole hole in either functional, which is no fresh test. Half a hole does as well on the oxides, but gives no separate first peak in the hydroxide. The heights weren't checked, and we found no measured spectrum of a film like these or of a defect.", "series": "O K edges: oxygen vacancies in amorphous In–Zn oxide (In:Zn = 5:1)", "cell": {"name": "cell 4, site 150, from a later search", "atoms_with_no_defect": "In60 Zn12 O102", "side_Å": 13.25, "film's_density_g/cm³": 6.63}, "charge": "+2", "metals_about_the_vacant_site_in_the_perfect_film": "In3", "atoms_within_4_Å_of_the_defect_or_described_below,_by_their_numbers_in_this_cell,_xyz_in_Å": "the vacant site: 0.00 0.00 0.00; In 42: 1.54 -0.20 1.66; O 111: -1.28 0.35 -1.89; In 1: -2.20 -1.06 -0.55; O 119: -0.99 -2.73 -0.08; In 51: 0.43 -0.12 -2.95; O 75: 1.76 -2.19 1.03; O 129: 1.27 1.77 2.29; O 166: -3.08 0.65 0.43; O 154: 0.81 3.11 -0.10; O 130: -0.01 -0.60 3.16; O 80: 3.12 0.70 0.49; O 168: 0.92 -2.12 -2.35; O 161: 1.96 1.14 -2.62; In 19: 0.94 -3.38 -0.56; In 2: -2.87 1.80 -1.41; Zn 65: -0.62 3.64 0.95; In 23: -0.31 1.46 3.67", "about_this_form": ["The film doesn't go back once this defect is undone, so its changes include a lasting rearrangement."], "O": "atom 130", "is": "the most changed O within 4 Å", "neighbours_(and_how_many_O_each_metal_has)": "In at 2.11 Å (5 O), In at 2.14 Å (5 O), In at 2.20 Å (5 O)", "from_the_defect_Å": 3.22, "in_the_perfect_film": "In at 2.19 Å (5 O), In at 2.22 Å (5 O), In at 2.23 Å (5 O), In at 2.44 Å (6 O)", "moved_from_there_Å": 0.6, "initial-state_shift_in_r²SCAN_eV": -0.03, "of_which_the_change_from_the_perfect_film_eV": -0.56, "absorption_in_the_perfect_film": {"cross-section_in_Mb_at_every_0.5_eV_from_528_eV": {"r²SCAN, whole hole": "0.00 0.00 0.00 0.00 0.01 0.03 0.09 0.25 0.50 0.83 0.98 1.08 1.25 1.11 0.93 0.90 0.75 0.63 0.62 0.57 0.51 0.45 0.42 0.38 0.37 0.33 0.28 0.26 0.26 0.25 0.25 0.28 0.30 0.30 0.32 0.35 0.35 0.34 0.34 0.37 0.39", "r²SCAN, half a hole": "0.00 0.00 0.00 0.00 0.02 0.07 0.17 0.31 0.54 0.74 0.87 1.15 1.35 1.29 1.24 1.14 0.96 0.93 0.87 0.76 0.66 0.62 0.57 0.54 0.49 0.39 0.34 0.33 0.31 0.30 0.31 0.31 0.31 0.33 0.38 0.39 0.36 0.36 0.38 0.40 0.40", "LAK, whole hole": "0.00 0.00 0.00 0.00 0.01 0.03 0.10 0.25 0.50 0.80 0.94 1.08 1.29 1.15 0.93 0.87 0.72 0.60 0.57 0.52 0.47 0.43 0.41 0.37 0.36 0.32 0.28 0.25 0.26 0.25 0.25 0.28 0.30 0.30 0.31 0.34 0.35 0.34 0.34 0.37 0.39"}, "peaks_in_eV_(and_Mb)": {"r²SCAN, whole hole": "534.0 (1.25)", "r²SCAN, half a hole": "534.0 (1.36)", "LAK, whole hole": "534.0 (1.30)"}, "edge_eV": {"r²SCAN, whole hole": 531.51, "r²SCAN, half a hole": 531.32, "LAK, whole hole": 531.5}, "mean_energy_eV": {"r²SCAN, whole hole": 537.73, "r²SCAN, half a hole": 537.74, "LAK, whole hole": 537.73}}, "absorption_with_the_defect": {"cross-section_in_Mb_at_every_0.5_eV_from_528_eV": {"r²SCAN, whole hole": "0.00 0.00 0.00 0.00 0.01 0.08 0.29 0.63 0.84 0.77 0.72 0.75 0.68 0.60 0.70 0.78 0.71 0.65 0.69 0.66 0.60 0.63 0.60 0.52 0.46 0.42 0.37 0.33 0.30 0.29 0.29 0.30 0.31 0.31 0.33 0.36 0.39 0.40 0.39 0.37 0.40", "r²SCAN, half a hole": "0.00 0.00 0.00 0.02 0.06 0.16 0.38 0.69 0.79 0.73 0.83 0.90 0.78 0.75 0.84 0.83 0.77 0.83 0.87 0.78 0.79 0.83 0.77 0.69 0.61 0.53 0.46 0.41 0.37 0.36 0.36 0.35 0.35 0.36 0.38 0.40 0.42 0.43 0.42 0.43 0.44", "LAK, whole hole": "0.00 0.00 0.00 0.00 0.02 0.13 0.39 0.65 0.74 0.69 0.72 0.79 0.70 0.60 0.70 0.78 0.67 0.59 0.64 0.63 0.58 0.61 0.58 0.49 0.43 0.40 0.36 0.32 0.31 0.29 0.30 0.31 0.31 0.31 0.34 0.37 0.39 0.38 0.36 0.35 0.39"}, "peaks_in_eV_(and_Mb)": {"r²SCAN, whole hole": "532.0 (0.85), 533.5 (0.75), 535.5 (0.78), 537.1 (0.70), 538.6 (0.63)", "r²SCAN, half a hole": "531.9 (0.79), 533.4 (0.90), 535.2 (0.85), 536.8 (0.88), 538.4 (0.83)", "LAK, whole hole": "531.9 (0.74), 533.5 (0.79), 535.4 (0.78), 537.2 (0.65), 538.6 (0.61), 546.0 (0.39)"}, "edge_eV": {"r²SCAN, whole hole": 530.92, "r²SCAN, half a hole": 530.75, "LAK, whole hole": 530.76}, "mean_energy_eV": {"r²SCAN, whole hole": 538.04, "r²SCAN, half a hole": 538.07, "LAK, whole hole": 538.0}}, "change_from_the_perfect_film_eV": {"edge": {"r²SCAN, whole hole": -0.59, "r²SCAN, half a hole": -0.57, "LAK, whole hole": -0.74}, "mean energy": {"r²SCAN, whole hole": 0.31, "r²SCAN, half a hole": 0.33, "LAK, whole hole": 0.27}}, "run_times": ["r²SCAN ground state, with core levels and field gradients, in VASP, 2 runs (173 to 174 atoms): 573 to 707 s each on 16 vCPUs (AMD EPYC, Intel Xeon).", "r²SCAN single point with a core hole, and its absorption at that density, in VASP, 2 runs (173 to 174 atoms): 1,836 to 2,373 s each on 16 vCPUs (AMD EPYC, Intel Xeon).", "r²SCAN single point with half a core hole, and its absorption at that density, in VASP, 2 runs (173 to 174 atoms): 2,659 to 2,949 s each on 16 vCPUs (AMD EPYC).", "LAK single point with a core hole, and its absorption at that density, in VASP, 2 runs (173 to 174 atoms): 1,468 to 2,404 s each on 16 vCPUs (AMD EPYC, Intel Xeon).", "LAK ground state, with core levels and field gradients, in VASP, 2 runs (173 to 174 atoms): 756 to 888 s each on 16 vCPUs (AMD EPYC, Intel Xeon)."]}